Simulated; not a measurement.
{"title": "On MnCl₂(10-14), one Mn atom takes 2 OiPr in exchange for the surface's halide", "sort": "ligand exchange", "process": "A model of a step in thermal atomic layer etching. Materials and reagents are varied systematically, so this pair needn't be a known or workable etch.", "surface": "MnCl₂(10-14). The reacting atom is one of the top Mn atoms, chosen for its low coordination. It starts with 5 Cl as neighbours, of which no Cl is terminal.", "notation": "Each energy is that of its equation's right side less the left, so it's negative where energy is released. What isn't in square brackets is a gas. OiPr is isopropoxide.", "series": [{"series": "On chlorides, heavier halides and chlorinated surfaces, a metal atom takes 2 OiPr in exchange for the surface's halide", "what_changes": "the surface", "here": "MnCl₂(10-14)"}, {"series": "On the (10-14) face of a dichloride of the CdCl₂ type, a metal atom takes 2 OiPr in exchange for the surface's halide", "what_changes": "the compound", "here": "MnCl₂"}, {"series": "On MnCl₂(10-14), one Mn atom takes 2 of an anionic ligand in exchange for the surface's halide", "what_changes": "the ligand", "here": "OiPr"}, {"series": "On MnCl₂(10-14), one Mn atom takes one OiPr after another", "what_changes": "their number", "here": 2}, {"series": "On chlorides, heavier halides and chlorinated surfaces, a metal atom takes as many OiPr as its valence", "what_changes": "the surface", "here": "MnCl₂(10-14)"}], "method": {"slab": "The slab was cut from the crystal, at r²SCAN+rVV10's lattice, as a stoichiometric and nonpolar one whose ending the learned potential PET-MAD chose. Both its sides were relaxed in r²SCAN+rVV10 before its lowest atoms were held. Its ions start in high spin, all parallel. The searches for lower electronic states keep that order, and no Hubbard U is used. For this record DFT relaxed all but the 18 held atoms of the slab's 72 (Mn₂₄Cl₄₈), in a periodic cell of 13.15 by 13.15 Å at 66° (1.58 nm²) that is 27.5 Å high.", "dft": "Plane-wave PAW DFT in our DFT code, with a cutoff of 570 eV (around which the plane waves fade out), the Γ point alone, Gaussian smearing of 0.02 eV and a dipole correction. Each gas is one molecule in a box, at the same cutoff. Structures were converged on r²SCAN+rVV10's own forces, to 0.03 eV/Å unless a doubt says otherwise, by our optimiser, in which a learned potential only chooses the next point. Each energy is then a single point with a search for lower electronic states, magnetic ones included. The values in HSE06-D3(BJ), rev-vdW-DF2, RPBE and ωB97M-V are such single points on r²SCAN+rVV10's structures, and not those methods' own minima or saddles. RPBE has no dispersion term, so can put a state that dispersion binds, as it does a large adsorbed molecule, far too high.", "search": "Each changed surface was searched with the potential PET-MAD-S 1.6, learned from r²SCAN without spin, with D3(BJ) added, in 144 to 528 relaxations from random starts, short hot dynamics, ligands placed anew and hops of anions. That potential was shown Mg in place of Mn. The lowest forms were then annealed and ranked again by a second learned potential, for further starts. Only forms in which every ligand is whole and bonded to the reacting atom, and no other metal atom has moved by over 1.6 Å, were counted. Those counts include a deeper search, from new starts and with more moves of anions, for the surface with 2 OiPr on its Mn atom and 2 Cl fewer and the surface without its Mn atom and 2 Cl. The vacancy was also searched without the limit on moves, which gained 0.1 eV at most. Molecules' shapes and spins were searched with the learned potential OrbMol-v2. DFT relaxed the lowest one or few of each, and its own lowest is given. A lower form may exist.", "crystal": "The bulk crystal is MnCl₂ in the space group R-3m, relaxed in r²SCAN+rVV10, with a 7×7×7 mesh of k-points. It starts as a ferromagnet, and its largest moment in μB ends at 4.6 in HSE06-D3(BJ), 4.6 in RPBE, 4.5 in rev-vdW-DF2, 4.6 in r²SCAN+rVV10 and 4.6 in ωB97M-V."}, "known_errors": ["This sort missed our check against the temperatures at which chlorosilanes and TiCl₄ begin to etch fluoride powders, which tests only an order. Over 17 cases, the energy of an atom's whole removal from one flat face in r²SCAN+rVV10 put 28 of 38 like pairs (74%) in the measured order, where the mark was 75% and chance gives 50%. Those cases rest on seven slabs, and no other ligand or sort of surface was tested.", "A search with twice the effort and another seed led DFT to a form of one of the changed surfaces over 0.1 eV lower in 11 of 46 repeated cases (by up to 1.33 eV). Those repeats were made without any deeper search. On halides, slabs with 1.5 to 2.1 times the atoms changed 12 cases' energies by 0.076 eV on average (2.1% of their mean size), and by at most 0.22. VASP, on the same structures and where it found the same total moments, changed 26 cases' energies by 0.035 eV on average (1.3% of their mean size), and by at most 0.18. A finer k-mesh changed 24 cases' energies by 0.007 eV on average (0.2% of their mean size), and by at most 0.08.", "With two or more ligands on the atom, one search alone can miss a far lower form. ", "Molecules and crystals passed our check of the changes between like cases, against measured or tabulated enthalpies, which include the vibrations that these energies lack. r²SCAN+rVV10's mean errors, with their shares of the enthalpies' mean size, were 0.17 eV (5%) for 19 sublimations of halides, 0.10 eV (9%) for 13 gaseous dimers and adducts, 0.31 eV (33%) for 9 gas reactions that each exchange two to four F for Cl (half of it from InF₃ alone) and 0.33 eV (35%) for 4 reactions that form gaseous acetylacetonates. In the first two groups its values mostly lie above the enthalpies. On r²SCAN+rVV10's structures the four shares were 4, 8, 50 and 52% in HSE06-D3(BJ); 11, 10, 39 and 46% in rev-vdW-DF2; 43, 42, 41 and 53% in RPBE; 4, 5, 35 and 24% in ωB97M-V.", "Energies are electronic ones, extrapolated to no smearing, with no zero-point, thermal or entropy terms and no spin–orbit coupling. They hold for this slab and coverage, and the slab's size wasn't varied for this case.", "These are differences between minima. No barrier was calculated, nor any decomposition of the ligands, and each gas is the one written molecule, though some would condense or form larger ones."], "values": [{"quantity": "energy to take up the last ligand from its acid", "definition": "[the surface with 1 OiPr on its Mn atom and 1 Cl fewer] + iPrOH → [the surface with 2 OiPr on its Mn atom and 2 Cl fewer] + HCl", "eV": {"r²SCAN+rVV10": 0.51, "HSE06-D3(BJ)": 0.57, "rev-vdW-DF2": 0.47, "RPBE": 0.98, "ωB97M-V": 0.5}, "agreement": "The 4 methods with dispersion agree on the sign, and span 0.10 eV, or 20% of r²SCAN+rVV10's value. RPBE, without dispersion, has the same sign as r²SCAN+rVV10."}, {"quantity": "energy for the atom to leave with its ligands", "definition": "[the surface with 2 OiPr on its Mn atom and 2 Cl fewer] → [the surface without its Mn atom and 2 Cl] + Mn(OiPr)₂", "eV": {"r²SCAN+rVV10": 3.52, "HSE06-D3(BJ)": 3.69, "rev-vdW-DF2": 2.83, "RPBE": 0.64, "ωB97M-V": 4.0}, "agreement": "The 4 methods with dispersion agree on the sign, and span 1.17 eV, or 33% of r²SCAN+rVV10's value. RPBE, without dispersion, has the same sign as r²SCAN+rVV10."}, {"quantity": "energy for the atom to leave as its plain halide", "definition": "[the starting surface] → [the surface without its Mn atom and 2 Cl] + MnCl₂", "eV": {"r²SCAN+rVV10": 2.81, "HSE06-D3(BJ)": 3.01, "rev-vdW-DF2": 2.31, "RPBE": 1.07, "ωB97M-V": 3.09}, "agreement": "The 4 methods with dispersion agree on the sign, and span 0.78 eV, or 28% of r²SCAN+rVV10's value. RPBE, without dispersion, has the same sign as r²SCAN+rVV10."}, {"quantity": "energy of the whole removal from this site", "definition": "[the starting surface] + 2 iPrOH → [the surface without its Mn atom and 2 Cl] + Mn(OiPr)₂ + 2 HCl", "eV": {"r²SCAN+rVV10": 4.51, "HSE06-D3(BJ)": 4.85, "rev-vdW-DF2": 3.78, "RPBE": 2.78, "ωB97M-V": 4.94}, "agreement": "The 4 methods with dispersion agree on the sign, and span 1.16 eV, or 26% of r²SCAN+rVV10's value. RPBE, without dispersion, has the same sign as r²SCAN+rVV10."}, {"quantity": "energy of the whole removal from the bulk crystal", "definition": "[one Mn atom's share of the bulk crystal] + 2 iPrOH → Mn(OiPr)₂ + 2 HCl", "eV": {"r²SCAN+rVV10": 3.99, "HSE06-D3(BJ)": 4.25, "rev-vdW-DF2": 3.37, "RPBE": 2.57, "ωB97M-V": 4.32}, "agreement": "The 4 methods with dispersion agree on the sign, and span 0.95 eV, or 24% of r²SCAN+rVV10's value. RPBE, without dispersion, has the same sign as r²SCAN+rVV10."}], "states": {"about": "All of these are r²SCAN+rVV10's, unless a key names another method. An atom's number is its place in the cell, and a bonded neighbour is any atom within about 1.3 times the sum of the covalent radii. Atoms' moments are Hirshfeld's. A slab's gap and edges are those of the whole thin slab at its k-points, surface states and underside included, so they aren't the material's own. Where a molecule has no bound empty level, its LUMO is a state of its box. The dipole is the whole cell's, and is positive where its positive end is on top. Numbers differ from state to state. Positions are those of the reacting atom, its ligands and their bonded neighbours, or of the atoms around a vacancy, with the vacuum along +z.", "each": [{"state": "the starting surface", "formula": "Mn₂₄Cl₄₈", "bonded_neighbours_Å": {"Mn10": "Cl62 2.41, Cl61 2.41, Cl28 2.46, Cl59 2.59, Cl60 2.59"}, "bonds_that_tie_it_to_the_surface_Å": {"Mn10": [2.41, 2.41, 2.46, 2.59, 2.59]}, "bader_charges_e": {"Mn10": 1.41}, "moments_muB": {"cell": 120.0, "Mn10": 4.63, "sizes on the other Mn": "4.61 to 4.63"}, "gap_eV": {"r²SCAN+rVV10": 2.5, "HSE06-D3(BJ)": 4.2}, "band_edges_from_the_vacuum_eV": {"r²SCAN+rVV10": {"highest_filled": -6.2, "lowest_empty": -3.71}, "HSE06-D3(BJ)": {"highest_filled": -7.09, "lowest_empty": -2.89}}, "dipole_e_Å": 0.0, "positions_Å": "Mn10 12.88 0.41 13.81; Cl28 13.06 0.14 11.37; Cl59 15.41 -0.12 13.95; Cl60 12.34 -2.12 13.95; Cl61 13.61 2.65 14.31; Cl62 10.54 0.65 14.31"}, {"state": "the surface with 1 OiPr on its Mn atom and 1 Cl fewer", "formula": "Mn₂₄C₃H₇OCl₄₇", "other_starts_relaxed_by_dft_lie_higher_by_eV": [0.0, 0.02, 0.03], "bonded_neighbours_Å": {"Mn10": "O72 2.23, Cl61 2.40, Cl60 2.43, Cl28 2.43"}, "bonds_that_tie_it_to_the_surface_Å": {"Mn10": [2.4, 2.43, 2.43]}, "ligands'_bonds_to_metal_atoms_Å": ["OiPr: O72–Mn10 2.23, O72–Mn15 2.20, O72–Mn24 2.16"], "rise_from_its_starting_place_Å": -0.1, "bader_charges_e": {"Mn10": 1.43, "O72": -1.25, "sum over the ligands": -0.71}, "moments_muB": {"cell": 120.0, "Mn10": 4.61, "O72": 0.16, "sizes on the other Mn": "4.60 to 4.63"}, "gap_eV": {"r²SCAN+rVV10": 2.49, "HSE06-D3(BJ)": 4.21}, "dipole_e_Å": 0.31}, {"state": "the surface with 2 OiPr on its Mn atom and 2 Cl fewer", "formula": "Mn₂₄C₆H₁₄O₂Cl₄₆", "other_starts_relaxed_by_dft_lie_higher_by_eV": [0.0, 0.06], "bonded_neighbours_Å": {"Mn10": "O71 2.00, O82 2.19, Cl60 2.42, Cl28 2.48"}, "bonds_that_tie_it_to_the_surface_Å": {"Mn10": [2.42, 2.48]}, "ligands'_bonds_to_metal_atoms_Å": ["OiPr: O71–Mn10 2.00, O71–Mn15 2.02", "OiPr: O82–Mn10 2.19, O82–Mn15 2.25, O82–Mn24 2.11"], "rise_from_its_starting_place_Å": 0.01, "bader_charges_e": {"Mn10": 1.46, "O71": -1.25, "O82": -1.25, "sum over the ligands": -1.4}, "moments_muB": {"cell": 120.0, "Mn10": 4.61, "O71": 0.17, "O82": 0.17, "sizes on the other Mn": "4.60 to 4.63"}, "gap_eV": {"r²SCAN+rVV10": 2.15, "HSE06-D3(BJ)": 3.97}, "band_edges_from_the_vacuum_eV": {"r²SCAN+rVV10": {"highest_filled": -5.28, "lowest_empty": -3.12}, "HSE06-D3(BJ)": {"highest_filled": -6.29, "lowest_empty": -2.32}}, "dipole_e_Å": 0.5, "positions_Å": "Mn10 12.37 0.36 13.82; Mn15 9.88 -1.64 13.85; Mn24 12.47 -2.31 11.67; Cl28 13.06 0.16 11.45; Cl60 13.60 2.38 14.32; O71 10.52 0.16 14.54; C72 9.76 0.96 15.46; C73 10.54 2.20 15.83; C74 9.42 0.14 16.70; H75 8.82 1.24 14.96; H76 11.45 1.93 16.37; H77 10.81 2.78 14.95; H78 9.94 2.84 16.48; H79 10.33 -0.10 17.25; H80 8.90 -0.79 16.44; H81 8.77 0.71 17.36; O82 12.12 -1.81 13.69; C83 12.86 -2.41 14.80; C84 12.09 -3.57 15.39; C85 13.14 -1.37 15.88; H86 13.82 -2.77 14.40; H87 11.86 -4.32 14.64; H88 11.15 -3.21 15.83; H89 12.67 -4.05 16.18; H90 13.72 -0.52 15.50; H91 13.76 -1.81 16.66; H92 12.21 -1.02 16.33"}, {"state": "iPrOH", "formula": "C₃H₈O", "bonded_neighbours_Å": {"H1": "O2 0.96"}, "bader_charges_e": {"H1": 0.55, "O2": -1.11}}, {"state": "HCl", "formula": "HCl", "bonded_neighbours_Å": {"H1": "Cl2 1.28"}, "bader_charges_e": {"H1": 0.29, "Cl2": -0.29}}, {"state": "the surface without its Mn atom and 2 Cl", "formula": "Mn₂₃Cl₄₆", "bonded_neighbours_Å": {"Cl27": "Mn22 2.41, Mn23 2.41", "Cl58": "Mn21 2.30, Mn22 2.53", "Cl59": "Mn14 2.30, Mn23 2.53", "Mn22": "Cl27 2.41, Cl58 2.53, Cl52 2.53, Cl57 2.61, Cl48 2.61, Cl46 2.66", "Mn23": "Cl27 2.41, Cl59 2.53, Cl52 2.53, Cl44 2.61, Cl55 2.61, Cl50 2.66", "Mn21": "Cl58 2.30, Cl63 2.35, Cl57 2.43, Cl56 2.44", "Mn14": "Cl59 2.30, Cl60 2.35, Cl44 2.43, Cl45 2.44"}, "moments_muB": {"cell": 115.0, "sizes on the other Mn": "4.60 to 4.63"}, "gap_eV": {"r²SCAN+rVV10": 2.47, "HSE06-D3(BJ)": 4.17}, "dipole_e_Å": 0.17, "positions_Å": "Mn14 9.83 -2.12 13.86; Mn21 16.43 2.19 13.86; Mn22 15.44 -0.28 11.58; Mn23 12.49 -2.21 11.58; Cl27 13.07 0.13 11.41; Cl58 15.49 0.10 14.08; Cl59 12.12 -2.10 14.08"}, {"state": "Mn(OiPr)₂", "formula": "MnC₆H₁₄O₂", "bonded_neighbours_Å": {"Mn1": "O2 1.81, O13 1.81"}, "bader_charges_e": {"Mn1": 1.34, "O2": -1.24, "O13": -1.23}, "moments_muB": {"molecule": 5.0, "Mn1": 4.64, "O2": 0.13, "O13": 0.13}, "homo_lumo_gap_eV": {"r²SCAN+rVV10": 2.81, "HSE06-D3(BJ)": 3.94}, "positions_Å": "Mn1 9.82 9.49 9.41; O2 9.16 8.50 8.05; C3 7.93 8.38 7.37; C4 7.19 7.15 7.86; C5 7.09 9.64 7.53; H6 8.16 8.25 6.30; H7 6.92 7.27 8.91; H8 6.27 6.99 7.29; H9 7.82 6.27 7.76; H10 7.64 10.52 7.18; H11 6.16 9.58 6.96; H12 6.84 9.79 8.58; O13 10.74 10.49 10.61; C14 10.76 10.66 12.00; C15 11.92 9.90 12.61; C16 9.43 10.24 12.61; H17 10.90 11.73 12.20; H18 11.79 8.83 12.45; H19 12.86 10.20 12.13; H20 12.00 10.08 13.68; H21 8.60 10.79 12.16; H22 9.41 10.41 13.69; H23 9.27 9.17 12.45"}, {"state": "MnCl₂", "formula": "MnCl₂", "bonded_neighbours_Å": {"Mn1": "Cl2 2.16, Cl3 2.16"}, "bader_charges_e": {"Mn1": 1.31, "Cl3": -0.66}, "moments_muB": {"molecule": 5.0, "Mn1": 4.75, "Cl2": 0.13, "Cl3": 0.13}}]}, "run_times": ["r²SCAN+rVV10 relaxation in our DFT code, with the learned potential PET-MAD choosing the steps, 10 runs (69 to 92 atoms): 179 to 529 s each on 16 vCPUs (AMD EPYC, Intel Xeon).", "r²SCAN+rVV10 single point in our DFT code, with a search for lower electronic states, 10 runs (69 to 92 atoms): 123 to 705 s each on 16 vCPUs (AMD EPYC, Intel Xeon, Intel Xeon 6975P-C, Intel Xeon Platinum 8488C).", "search for low forms with the learned potential PET-MAD and D3(BJ), 7 runs (69 to 92 atoms): 584 to 1,679 s each on 16 vCPUs (AMD EPYC, Intel Xeon).", "search for low forms with the learned potential PET-MAD and D3(BJ) (72 atoms): 858 s on 32 vCPUs (AMD EPYC).", "rev-vdW-DF2 single point in our DFT code, with a search for lower electronic states, 5 runs (69 to 92 atoms): 45 to 199 s each on 16 vCPUs (AMD EPYC, AMD EPYC 9755, Intel Xeon Platinum 8259CL).", "RPBE single point in our DFT code, with a search for lower electronic states, 5 runs (69 to 92 atoms): 33 to 147 s each on 16 vCPUs (AMD EPYC, Intel Xeon, Intel Xeon Platinum 8488C).", "HSE06-D3(BJ) single point in our DFT code, with a search for lower electronic states, 3 runs (69 to 72 atoms): 20 to 24 s each on one H200.", "ωB97M-V single point in our DFT code, with a search for lower electronic states, 2 runs (69 to 72 atoms): 53 to 66 s each on one H200.", "anneals by molecular dynamics, and relaxations with a learned potential, and not DFT, 4 runs (69 to 92 atoms): 36 to 120 s each on one shared H100.", "HSE06-D3(BJ) single point in our DFT code, with a search for lower electronic states, 2 runs (82 to 92 atoms): 29 to 35 s each on one H100.", "ωB97M-V single point in our DFT code, with a search for lower electronic states, 3 runs (69 to 92 atoms): 56 to 72 s each on one H100.", "search for a molecule's low forms with the learned potential OrbMol-v2, 4 runs (2 to 23 atoms): 9 to 382 s each on 8 vCPUs (AMD EPYC).", "r²SCAN+rVV10 relaxation of a molecule in our DFT code, with the learned potential OrbMol-v2 choosing the steps, 4 runs (2 to 23 atoms): 13 to 331 s each on 16 vCPUs (AMD EPYC).", "r²SCAN+rVV10 single point of a molecule in our DFT code, with a search for lower electronic states, 3 runs (2 to 12 atoms): 37 to 61 s each on 8 vCPUs (AMD EPYC).", "rev-vdW-DF2 single point of a molecule in our DFT code, with a search for lower electronic states, 3 runs (2 to 12 atoms): 21 to 35 s each on 8 vCPUs (AMD EPYC).", "RPBE single point of a molecule in our DFT code, with a search for lower electronic states, 3 runs (2 to 12 atoms): 9 to 20 s each on 8 vCPUs (AMD EPYC).", "HSE06-D3(BJ) single point of a molecule in our DFT code, with a search for lower electronic states, 2 runs (2 to 12 atoms): 17 to 32 s each on 8 vCPUs (AMD EPYC).", "a run of our DFT code that needed more memory (12 atoms): 41 s on 8 vCPUs (AMD EPYC).", "ωB97M-V single point of a molecule in our DFT code, with a search for lower electronic states, 2 runs (3 to 12 atoms): 16 to 23 s each on one H200.", "ωB97M-V single point of a molecule in our DFT code, with a search for lower electronic states (2 atoms): 60 s on 8 vCPUs (AMD EPYC).", "r²SCAN+rVV10 single point of a molecule in our DFT code, with a search for lower electronic states (23 atoms): 226 s on 16 vCPUs (Intel Xeon).", "rev-vdW-DF2 single point of a molecule in our DFT code, with a search for lower electronic states (23 atoms): 128 s on 16 vCPUs (Intel Xeon).", "RPBE single point of a molecule in our DFT code, with a search for lower electronic states (23 atoms): 45 s on 16 vCPUs (Intel Xeon).", "HSE06-D3(BJ) single point of a molecule in our DFT code, with a search for lower electronic states (23 atoms): 16 s on one H100.", "ωB97M-V single point of a molecule in our DFT code, with a search for lower electronic states (23 atoms): 28 s on one H100.", "HSE06-D3(BJ) single point of a molecule in our DFT code, with a search for lower electronic states (3 atoms): 15 s on one H200.", "r²SCAN+rVV10 single point of the bulk crystal in our DFT code, with a search for lower electronic states (3 atoms): 7 s on 16 vCPUs (AMD EPYC).", "rev-vdW-DF2 single point of the bulk crystal in our DFT code, with a search for lower electronic states (3 atoms): 6 s on 16 vCPUs (AMD EPYC).", "RPBE single point of the bulk crystal in our DFT code, with a search for lower electronic states (3 atoms): 6 s on 16 vCPUs (AMD EPYC).", "HSE06-D3(BJ) single point of the bulk crystal in our DFT code, with a search for lower electronic states (3 atoms): 14 s on one H100.", "ωB97M-V single point of the bulk crystal in our DFT code, with a search for lower electronic states (3 atoms): 23 s on one H200."]}